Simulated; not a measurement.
{"formula": "Ir5AuZn6", "space_group": "Immm", "property": "optical response and colour of a metal", "method": {"name": "r²SCAN", "program": "dft", "known_error": "In our tests on 21 metals, its reflectance near 633 nm missed the measured one by 4 percentage points in the median, but by 19 to 28 in copper, TiN and AuAl₂, and in an earlier test by 38 in VN."}, "notes": ["The spectrum is that of independent particles, without local fields or spin–orbit coupling. The free electrons' damping isn't calculated, but taken as 0.1 eV. The transitions between bands are smeared by 0.1 eV, and their lifetimes, which would smooth peaks and dips, are left out.", "A reflectance is a flat surface's at normal incidence, and the colour is that of its mirror reflection in daylight. They and ε are means over polarisations. The film is free-standing and has that mean ε, and the sunlight is AM1.5G. The sphere is far smaller than the wavelength, and a value for a range is a mean over photon energy.", "The lowest plasmon is taken as the first energy at which ε₁ rises through zero with an ε₂ under 2, or under 5 if that zero is sharp. The strongest peak of energy loss can lie far higher. Over 8 eV ε₁ often grazes zero, so the plasmon can be many eV wide, and another zero could have counted. Its energy hasn't been tested against measurement."], "structure": {"cell": {"a": 4.255, "b": 6.088, "c": 12.763}, "sites": [["Ir", "2a", 0, 0, 0], ["Ir", "4i", 0, 0, 0.3371], ["Ir", "4j", 0.5, 0, 0.1673], ["Au", "2d", 0.5, 0, 0.5], ["Zn", "4h", 0, 0.2605, 0.5], ["Zn", "8l", 0, 0.2445, 0.17]], "relaxed_in": "r²SCAN", "starting_structure": "a calculated one from the Alexandria database"}, "values": {"unscreened_plasma_energy_of_free_electrons_eV": 5.61, "least_unscreened_plasma_energy_over_polarisations_eV": 5.05, "polarisation_of_plasmon_and_onset": "along a", "lowest_plasmon_eV": 19.75, "interband_onset_eV": null, "reflectance_percent": {"450 nm": 52, "550 nm": 53, "633 nm": 54, "650 nm": 53}, "permittivity_at_633_nm": {"ε1": -1.5, "ε2": 18}, "interband_ε2": {"0.5 eV": 87, "0.75 eV": 32, "1 eV": 20, "1.25 eV": 16, "1.5 eV": 14, "2 eV": 18, "3 eV": 11, "5 eV": 6.1}, "plasmonic_quality_−ε1/ε2_at_633_nm": 0.08, "colour_CIELAB": {"L*": 78, "a*": 0, "b*": 2, "C*": 2}, "sunlight_absorbed_by_an_opaque_piece_percent": 37, "daylight_through_a_10_nm_film_percent": 26, "width_of_hyperbolic_range_eV": 0.0, "absorption_of_a_small_sphere_in_water_um2_per_um3": {"400 to 700 nm": 18, "700 to 1350 nm": 6.7}, "mean_interband_ε2_from_800_to_2500_nm": 27}, "ground_state": {"method": "r²SCAN", "program": "dft", "energy_above_hull_meV_per_atom": 37, "magnetic_order": "none"}, "notes_on_the_results": {"notes": ["The free electrons' plasma energy is 5.61 eV (6.0 along a, 5.8 along b and 5.0 along c). The plasmon is given for light polarised along a, where the crystal conducts best. That polarisation's ε₁ first rises through zero at 4.36 eV, but with an ε₂ of 6.7 that is too damped to count as a plasmon. The lowest zero that is sharp, or has little loss, is the plasmon at 19.75 eV.", "Up to 8 eV, the mean ε₂ of the transitions between bands has local peaks of 18 at 2.0 eV and 7.8 at 5.9 eV. For light polarised along a, the ε₂ of the transitions between bands is already over 1 at 0.3 eV, the lowest energy that is looked at, so no onset is given. A clear window, in which it stays under 1 just above the plasmon, is looked for only where the plasmon lies under 5 eV.", "At 633 nm, depending on the polarisation, it reflects 52% along a, 55% along b and 54% along c, a contrast of 3 points.", "The absorption of a small sphere of it in water has no strong, clear peak between 0.5 and 5 eV, but rises to 53 μm² per μm³ by 5 eV. The sphere's plasmon needs ε₁ near −3.5 and a small ε₂.", "From 4.08 eV to 4.48 eV, ε₁ is negative for one polarisation and positive for another. But to count as hyperbolic it has to be larger in size than ε₂ in both, and no such range is 0.05 eV wide. Within that stretch it comes nearest at 4.33 eV, where ε is −0.10 + 6.9i along a, 0.35 + 7.0i along b and −0.36 + 7.2i along c.", "The remaining notes are on the crystal's structure and ground state.", "Spin–orbit coupling takes the ground state's density of states at the Fermi level from 0.34 to 0.42 per eV per atom."]}, "run_times": {"this_property": ["r²SCAN single point with independent-particle optics (12 atoms, 360 k-points, 180-point k-mesh for the optics, 167 bands, k·p interpolation between the k-points): 4.7 min on 4 vCPUs (Intel Xeon)."]}}